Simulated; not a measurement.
{"formula": "Tl2YNpCl8", "space_group": "P2/m", "property": "magnetic ground state among collinear orders", "method": {"name": "r²SCAN+U (U = 1 eV on Np)", "program": "dft", "known_error": "Our tests don't give its error for the magnetic order of a compound of Np or Pu, and it can choose the wrong order, or give one to a crystal that really has none."}, "notes": ["The moments are spins alone, and a site's is that within a sphere whose radius is about 0.4 of its atom's shortest bond.", "The values with spin–orbit coupling rest on a further run, with no atom moved and the spins started along c. All the others leave it out. A small change in an actinide's spin doesn't show that the coupling matters little.", "The moments on neptunium are the spins alone, without the orbital moment, which opposes the spin and is usually as large or larger. The real moments on neptunium, and their order, may be quite different, or they may vanish.", "With spin–orbit coupling a gap in r²SCAN+U is usually too narrow, so it needn't be nearer the real one than the gap without."], "caution": "Some of these results are doubtful; see the notes after them.", "structure": {"cell": {"a": 6.423, "b": 8.404, "c": 7.516, "beta": 90.63}, "sites": [["Tl", "2i", 0, 0.2431, 0], ["Y", "1g", 0.5, 0, 0.5], ["Np", "1h", 0.5, 0.5, 0.5], ["Cl", "2m", 0.2877, 0, 0.2061], ["Cl", "2n", 0.2704, 0.5, 0.1958], ["Cl", "4o", 0.2673, 0.2415, 0.6253]], "relaxed_in": "r²SCAN+U (U = 1 eV on Np)", "starting_structure": "a calculated one from the Alexandria database"}, "values": {"magnetic_order": "ferromagnetic", "kind_of_order_is_decided_in_this_method": false, "net_moment_μB_per_formula_unit": 4.0, "magnetisation_T": 0.11, "site_moments_μB": {"Np": 3.68}, "with_spin_orbit": {"sizes_of_spin_moments_μB": {"Np": 3.55}, "net_spin_moment_μB_per_formula_unit": 3.88}, "without_it_on_the_same_k_points": {"sizes_of_spin_moments_μB": {"Np": 3.68}, "net_spin_moment_μB_per_formula_unit": 4.0}}, "ground_state": {"method": "r²SCAN+U", "program": "dft", "energy_above_hull_meV_per_atom": 83}, "notes_on_the_results": {"notes": ["The lowest orders that were compared lie within 1 meV per magnetic atom of each other, so in this method the crystal would order only below about 10 K, if at all, unless other pairs of spins couple more strongly.", "The magnetic order is undecided, since the lowest states are too close to rank with confidence. One of them has opposed spins and no net moment, and the values are for another.", "This is the lowest state found from eight collinear starts. With the full k-points, and relaxed only where that promised a gain, the best other state, in which the share of Np–Np pairs that are opposed is none at 6.42 Å, all at 7.52 Å and none at 8.40 Å, lies within 0.1 meV per Np of it.", "The electrons with a U may settle in several states, and this is the lowest that a search found in this cell."]}}